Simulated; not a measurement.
{"formula": "La2Au3Sn6", "space_group": "I4mm", "property": "orbital make-up of the electronic states", "method": {"name": "r²SCAN, with Löwdin's projections of the states", "program": "our DFT code", "known_error": "In our tests on 61 crystals, our DFT code and VASP agreed within 0.05 eV on a centre and 1 point on a share nine times in ten, but another choice of orbitals often changes a share by 10 to 60% of itself, and typically moves a centre by 0.1 eV, or by 0.3 for an early metal's d and 0.7 for a metal's p."}, "notes": ["Our DFT code projects the states on free atoms' orbitals, made orthogonal by Löwdin's method, and our own script averages over energy, so counts and shares are approximate.", "A shell's centre is the mean energy of the middle 80% of its filled states, over all its element's atoms, and its marks are the means around their 10% and 90% points. Its count includes its share of the bonds, so a formally empty shell has one too.", "Energies are from the Fermi level, and states are counted down to −12 eV, or −17 for La 5d, Sn 5s and Sn 5p. A shell may have gaps between its marks, so its centre is a mean and needn't be a level. Weight in a distant band can pull a mark far out, and the centre too.", "Densities of states are of both spins, and are converged to about 5%, except beside narrow peaks and in dips. Those at the Fermi level are averaged over about 0.1 eV, so beside a steep edge they take in its tail.", "The rest of the states lies in shells that aren't named, such as most elements' outer s, or in no orbital, as between the atoms. Most metals' empty p shells aren't projected on, so their neighbours' counts and shares take in part of that weight.", "The d shell of La is wide enough to take in part of the neighbours' states, so its weight in the filled states and at the Fermi level can be too high.", "The f shell of La is empty in the free atom, so its count is mixed in from other states, and its weight in the filled states and at the Fermi level depends much on the projection.", "These states are calculated without spin–orbit coupling, which would split Au 5d and Sn 5p."], "values": {"filled_shells": {"La 5d": {"electrons_per_atom": 2.2, "centre_eV": -2.42, "lower_mark_eV": -7.1, "upper_mark_eV": -0.4}, "La 4f": {"electrons_per_atom": 0.2, "centre_eV": -1.61, "lower_mark_eV": -5.3, "upper_mark_eV": -0.2}, "Au 5d": {"electrons_per_atom": 9.6, "centre_eV": -5.13, "lower_mark_eV": -6.3, "upper_mark_eV": -3.6}, "Sn 5s": {"electrons_per_atom": 1.5, "centre_eV": -7.35, "lower_mark_eV": -9.7, "upper_mark_eV": -2.8}, "Sn 5p": {"electrons_per_atom": 2.7, "centre_eV": -2.91, "lower_mark_eV": -7.0, "upper_mark_eV": -0.7}}, "states_at_the_fermi_level_per_eV_per_atom": 0.42, "mean_states_per_eV_per_atom_in_ranges_from_the_fermi_level": {"−1.5 to 0 eV": 0.5, "−0.3 to 0 eV": 0.38, "0 to 0.3 eV": 0.38, "0 to 1.5 eV": 0.5}, "shares_at_the_fermi_level_percent": {"Sn 5p": 46, "La 5d": 28, "Sn 5s": 7, "Au 5d": 7, "La 4f": 6, "the rest": 7}, "states_at_the_fermi_level_per_eV_per_atom_of_its_element": {"La 5d": 0.64, "La 4f": 0.13, "Au 5d": 0.1, "Sn 5s": 0.053, "Sn 5p": 0.36}}, "structure": {"cell": {"a": 4.586, "c": 27.178}, "sites": [["La", "2a", 0, 0, 0], ["La", "2a", 0, 0, 0.3076], ["Au", "2a", 0, 0, 0.5513], ["Au", "4b", 0, 0.5, 0.4001], ["Sn", "2a", 0, 0, 0.4547], ["Sn", "2a", 0, 0, 0.8386], ["Sn", "4b", 0, 0.5, 0.1086], ["Sn", "4b", 0, 0.5, 0.2148]], "relaxed_in": "r²SCAN", "starting_structure": "a calculated one, made by putting other elements into a structure from the Materials Project or the Crystallography Open Database and relaxing it with the learned potential PET-OMat"}, "ground_state": {"method": "r²SCAN", "program": "our DFT code", "energy_above_hull_meV_per_atom": 40, "magnetic_order": "none"}, "notes_on_the_results": {"notes": ["Within 1.5 eV of the Fermi level the density of states, per eV and atom and averaged over about 0.1 eV, is highest (1.65) at the upper end of that range. Within 1.5 eV of the Fermi level it is lowest (0.25) at +0.80 eV.", "The remaining notes are on the crystal's structure and ground state.", "The crystal lies 40 meV per atom above another structure of this formula, one built by analogy with a form of La₂Zn₃Ge₆, in space group Cmcm."]}, "run_times": {"this_property": ["Our DFT code, r²SCAN single point with density of states (11 atoms, 8×8×8 k-mesh, 15×15×15 k-mesh for the density of states): 72 s on 16 vCPUs (AMD EPYC)."]}}